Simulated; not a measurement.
{"formula": "Sr2YTaO6", "space_group": "Fm-3m", "property": "orbital make-up of the electronic states", "method": {"name": "r²SCAN, with Löwdin's projections of the states", "program": "our DFT code", "known_error": "In our tests on 61 crystals, our DFT code and VASP agreed within 0.05 eV on a centre and 1 point on a share nine times in ten, but another choice of orbitals often changes a share by 10 to 60% of itself, and typically moves a centre by 0.1 eV, or by 0.3 for an early metal's d and 0.7 for a metal's p."}, "notes": ["Our DFT code projects the states on free atoms' orbitals, made orthogonal by Löwdin's method, and our own script averages over energy, so counts and shares are approximate.", "A shell's centre is the mean energy of the middle 80% of its filled states, over all its element's atoms, and its marks are the means around their 10% and 90% points. Its count includes its share of the bonds, so a formally empty shell has one too.", "What a shell has below the lowest energy that is counted, as in the 2s bands of N, O and F, is left out, so its count can be short.", "Energies are from the valence-band top, and states are counted down to −12 eV. A shell may have gaps between its marks, so its centre is a mean and needn't be a level. Weight in a distant band can pull a mark far out, and the centre too.", "The shares of the highest filled and the lowest empty state are means over any states that are degenerate with them. Those within 0.3 eV can differ, since a flatter band nearby can outweigh that state.", "The rest of the states lies in shells that aren't named, such as most elements' outer s, or in no orbital, as between the atoms. Most metals' empty p shells aren't projected on, so their neighbours' counts and shares take in part of that weight.", "The empty d shell of Sr is projected on for the shares, and not for the counts.", "The d shells of Sr and Y are wide enough to take in part of the neighbours' states, so their weight in the filled states can be too high.", "These states are calculated without spin–orbit coupling, which would split Ta 5d.", "The remaining notes are on the crystal's structure and ground state.", "In a wide-gap oxide of Ti, V, Nb, Ta, Mo or W, the gap in r²SCAN is typically 0 to 15% below the measured edge of absorption, by our tests."], "values": {"filled_shells": {"Y 4d": {"electrons_per_atom": 1.3, "centre_eV": -2.56, "lower_mark_eV": -3.9, "upper_mark_eV": -1.1}, "Ta 5d": {"electrons_per_atom": 2.4, "centre_eV": -3.48, "lower_mark_eV": -4.0, "upper_mark_eV": -2.8}, "O 2p": {"electrons_per_atom": 5.1, "centre_eV": -1.86, "lower_mark_eV": -3.7, "upper_mark_eV": -0.5}}, "shares_within_0.3_eV_of_the_valence_band_top_percent": {"O 2p": 97, "Sr 4d": 2, "the rest": 1}, "shares_within_0.3_eV_of_the_conduction_band_bottom_percent": {"Ta 5d": 54, "Y 4d": 28, "Sr 4d": 11, "O 2p": 5, "the rest": 2}, "shares_of_the_highest_filled_state_percent": {"O 2p": 99, "the rest": 1}, "shares_of_the_lowest_empty_state_percent": {"Ta 5d": 50, "Y 4d": 31, "Sr 4d": 13, "O 2p": 5, "the rest": 1}}, "structure": {"cell": {"a": 8.344}, "sites": [["Sr", "8c", 0.25, 0.25, 0.25], ["Y", "4a", 0, 0, 0], ["Ta", "4b", 0.5, 0.5, 0.5], ["O", "24e", 0.2631, 0, 0]], "relaxed_in": "r²SCAN", "starting_structure": "a guess, made by putting other elements into another crystal's structure, and relaxing or resizing it with learned potentials"}, "ground_state": {"method": "r²SCAN", "program": "our DFT code", "energy_above_hull_meV_per_atom": 67, "magnetic_order": "none"}, "notes_on_the_results": {"notes": ["The remaining notes are on the crystal's structure and ground state.", "The crystal lies 67 meV per atom above another structure of this formula, a measured one (COD 2100266) in space group P2_1/c."]}, "run_times": {"this_property": ["Our DFT code, r²SCAN single point with density of states, 2 runs (10 atoms, 5×5×5 k-mesh, 12×12×12 k-mesh for the density of states): 6 s each on 16 vCPUs.", "Of these, the runs added for the analysis of the shells (methods run: r²SCAN) used 96 vCPU-seconds.", "Of these, the runs added for the analysis of the band edges (methods run: r²SCAN) used 96 vCPU-seconds.", "A calculation may also rest on runs that weren't added for it."]}}